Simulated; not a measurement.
{"formula": "Sr3CaMg4", "space_group": "P4/mmm", "property": "orbital make-up of the electronic states", "method": {"name": "r²SCAN, with Löwdin's projections of the states", "program": "our DFT code", "known_error": "In our tests on 61 crystals, our DFT code and VASP agreed within 0.05 eV on a centre and 1 point on a share nine times in ten, but another choice of orbitals often changes a share by 10 to 60% of itself, and typically moves a centre by 0.1 eV, or by 0.3 for an early metal's d and 0.7 for a metal's p."}, "notes": ["Our DFT code projects the states on free atoms' orbitals, made orthogonal by Löwdin's method, and our own script averages over energy, so counts and shares are approximate.", "Densities of states are of both spins, and are converged to about 5%, except beside narrow peaks and in dips. Those at the Fermi level are averaged over about 0.1 eV, so beside a steep edge they take in its tail.", "The empty d shells of Sr and Ca are projected on for the shares, and not for the counts.", "The d shells of Sr and Ca are wide enough to take in part of the neighbours' states, so their weight at the Fermi level can be too high."], "caution": "Some of these results are doubtful; see the notes after them.", "values": {"states_at_the_fermi_level_per_eV_per_atom": 0.86, "mean_states_per_eV_per_atom_in_ranges_from_the_fermi_level": {"−1.5 to 0 eV": 0.63, "−0.3 to 0 eV": 0.89, "0 to 0.3 eV": 0.79, "0 to 1.5 eV": 0.66}, "shares_at_the_fermi_level_percent": {"Sr 4d": 45, "Ca 3d": 13, "the rest": 42}, "states_at_the_fermi_level_per_eV_per_atom_of_its_element": {"Sr 4d": 1.04, "Ca 3d": 0.88}}, "structure": {"cell": {"a": 4.125, "c": 16.708}, "sites": [["Sr", "1a", 0, 0, 0], ["Sr", "2g", 0, 0, 0.2578], ["Ca", "1b", 0, 0, 0.5], ["Mg", "2h", 0.5, 0.5, 0.1287], ["Mg", "2h", 0.5, 0.5, 0.39]], "relaxed_in": "r²SCAN", "starting_structure": "a calculated one from the Alexandria database"}, "ground_state": {"method": "r²SCAN", "program": "our DFT code", "energy_above_hull_meV_per_atom": 38, "magnetic_order": "none"}, "notes_on_the_results": {"notes": ["This analysis names no shell of its elements.", "Within 1.5 eV of the Fermi level the density of states, per eV and atom and averaged over about 0.1 eV, is highest (1.02) at −0.35 eV. Within 1.5 eV of the Fermi level it is lowest (0.34) at the lower end of that range.", "The rest of the states lies in shells that aren't named, such as most elements' outer s, or in no orbital, as between the atoms. At the Fermi level it is so large that the named shells are a poor description. Most metals' empty p shells aren't projected on, so their neighbours' counts and shares take in part of that weight."]}, "run_times": {"this_property": ["Our DFT code, r²SCAN single point with density of states (8 atoms, 243 k-points, 1,024-point k-mesh for the density of states): 13 s on 16 vCPUs (AMD EPYC)."]}}